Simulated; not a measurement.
{"formula": "Ba2PtGe", "space_group": "R3m", "property": "band gap", "method": {"name": "HSE06, without phonons or spin–orbit coupling", "program": "dft", "known_error": "In our tests HSE06 closed several narrow gaps, of up to 0.3 eV, and an optical one of 0.75 eV. A zero can also be false where the real crystal has a lower symmetry."}, "structure": {"cell": {"a": 4.469, "c": 26.478}, "sites": [["Ba", "3a", 0, 0, 0], ["Ba", "3a", 0, 0, 0.1579], ["Pt", "3a", 0, 0, 0.4123], ["Ge", "3a", 0, 0, 0.7456]], "relaxed_in": "r²SCAN+rVV10", "starting_structure": "a calculated one from the Alexandria database"}, "values": {"band_gap_eV": 0.0, "band_gap_with_spin_orbit_eV": null}, "ground_state": {"method": "r²SCAN+rVV10", "program": "dft", "energy_above_hull_meV_per_atom": 87, "band_gap_eV": 0.0, "band_gap_with_spin_orbit_eV": 0.0, "magnetic_order": "none"}, "notes_on_the_results": {"notes": ["HSE06 with spin–orbit coupling wasn't run, since so plain a metal would have no gap with it either."]}, "run_times": {"this_property": ["HSE06 single point with band energies (4 atoms, 100 k-points, bands at 5 k-points): 23 s on 16 vCPUs (AMD EPYC)."]}}